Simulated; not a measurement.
{"series": "A molecule parts over two of the surface's atoms (the proton's relay: none; the surface: AlN(0001), with NH₂ on three in four of the top Al atoms and NH₃ on the rest; the atoms to which its halves are drawn: Al and NH₂)", "what_changes": "the etchant", "about": "These values are gathered from the members' own records, and the series may have further members that aren't given here. A pair of members is compared in the methods that have both. The methods disagree on it if two put it in opposite orders, each by more than any stated margin, and it's otherwise too close to tell if one is within that margin. Signs are counted likewise. A percentage is null where the mean size is within the margin. Agreement between methods doesn't show that they're right.", "quantities": [{"quantity": "the barrier from the lowest earlier minimum on the surface to the saddle, in eV", "methods_and_checks": ["Plane-wave PAW DFT on slabs in VASP 6.6.1, with no zero-point terms. A learned potential proposed the structures, r²SCAN+rVV10 converged them, and any other method is a single point on those. This sort of step hasn't been checked against measurements. Where 17 saddles from the same search were set against experiments, mostly for small molecules on silicon and metals, r²SCAN+rVV10's energy from the gas was off by 0.38 eV on average (70% of their mean size), and too low in 16. These checks, and any counts of repeated searches, are from calculations in our DFT code, another code. The quickest 26 of 28 steps that were searched afresh in both codes had the same sort of outcome, though in one a search found only a part of the path. Their r²SCAN+rVV10 barriers and other energies differed by a mean 0.018 eV (under 2%), and by at most 0.05 eV but for two reaction energies (0.13 and 0.28 eV), whose searches probably found different products. The other 2 weren't compared. RPBE has no dispersion term, so can put a state that dispersion binds, as it does a large adsorbed molecule, far too high. The methods' agreement is therefore also counted without it."]}, {"quantity": "the saddle's energy from the gas, in eV", "methods_and_checks": ["Plane-wave PAW DFT on slabs in VASP 6.6.1, with no zero-point terms. A learned potential proposed the structures, r²SCAN+rVV10 converged them, and any other method is a single point on those. This sort of step hasn't been checked against measurements. Where 17 saddles from the same search were set against experiments, mostly for small molecules on silicon and metals, r²SCAN+rVV10's energy from the gas was off by 0.38 eV on average (70% of their mean size), and too low in 16. These checks, and any counts of repeated searches, are from calculations in our DFT code, another code. The quickest 26 of 28 steps that were searched afresh in both codes had the same sort of outcome, though in one a search found only a part of the path. Their r²SCAN+rVV10 barriers and other energies differed by a mean 0.018 eV (under 2%), and by at most 0.05 eV but for two reaction energies (0.13 and 0.28 eV), whose searches probably found different products. The other 2 weren't compared. RPBE has no dispersion term, so can put a state that dispersion binds, as it does a large adsorbed molecule, far too high. The methods' agreement is therefore also counted without it."]}, {"quantity": "the reaction energy, in eV", "methods_and_checks": ["Plane-wave PAW DFT on slabs in VASP 6.6.1, with no zero-point terms. A learned potential proposed the structures, r²SCAN+rVV10 converged them, and any other method is a single point on those. This sort of step hasn't been checked against measurements. Where 17 saddles from the same search were set against experiments, mostly for small molecules on silicon and metals, r²SCAN+rVV10's energy from the gas was off by 0.38 eV on average (70% of their mean size), and too low in 16. These checks, and any counts of repeated searches, are from calculations in our DFT code, another code. The quickest 26 of 28 steps that were searched afresh in both codes had the same sort of outcome, though in one a search found only a part of the path. Their r²SCAN+rVV10 barriers and other energies differed by a mean 0.018 eV (under 2%), and by at most 0.05 eV but for two reaction energies (0.13 and 0.28 eV), whose searches probably found different products. The other 2 weren't compared. RPBE has no dispersion term, so can put a state that dispersion binds, as it does a large adsorbed molecule, far too high. The methods' agreement is therefore also counted without it."], "members": [{"member": "HCl", "note": "Its own record lists a doubt. In its adsorbed complex a proton is shared or has passed to a base. Its path frees another of the surface's groups than the named one. It's to the lowest product found.", "r²SCAN+rVV10": -1.08, "HSE06-D3(BJ)": -1.14, "rev-vdW-DF2": -1.05, "RPBE": -1.01}, {"member": "HF", "note": "Its own record lists a doubt. It's to the lowest product found. The path's own is -1.65 eV in r²SCAN+rVV10.", "r²SCAN+rVV10": -1.71, "HSE06-D3(BJ)": -1.56, "rev-vdW-DF2": -1.66, "RPBE": -1.95}, {"member": "HI", "note": "Its own record lists a doubt. Its path frees another of the surface's groups than the named one. Its path starts after some of the surface's atoms have changed their bonds, whose barrier wasn't calculated. It's to the lowest product found. ", "r²SCAN+rVV10": -0.42, "HSE06-D3(BJ)": -0.73, "rev-vdW-DF2": -0.44, "RPBE": -0.25}], "agreement": {"margin": 0.03, "all methods but RPBE": {"on_each_member's_sign": {"agree": 3, "disagree": 0}, "on_each_pair's_order": {"agree": 3, "disagree": 0}}, "all methods": {"on_each_member's_sign": {"agree": 3, "disagree": 0}, "on_each_pair's_order": {"agree": 3, "disagree": 0}}, "HSE06-D3(BJ) against r²SCAN+rVV10": {"on_each_member's_sign": {"agree": 3, "disagree": 0}, "on_each_pair's_order": {"agree": 3, "disagree": 0}, "mean_difference": -0.0733, "mean_absolute_difference_as_percent_of_the_mean_size": 16.2, "mean_absolute_difference_in_changes_between_members_as_percent_of_their_mean_size": 35.7}, "rev-vdW-DF2 against r²SCAN+rVV10": {"on_each_member's_sign": {"agree": 3, "disagree": 0}, "on_each_pair's_order": {"agree": 3, "disagree": 0}, "mean_difference": 0.02, "mean_absolute_difference_as_percent_of_the_mean_size": 3.1, "mean_absolute_difference_in_changes_between_members_as_percent_of_their_mean_size": 5.4}, "RPBE against r²SCAN+rVV10": {"on_each_member's_sign": {"agree": 3, "disagree": 0}, "on_each_pair's_order": {"agree": 3, "disagree": 0}, "mean_difference": 0.0, "mean_absolute_difference_as_percent_of_the_mean_size": 15.0, "mean_absolute_difference_in_changes_between_members_as_percent_of_their_mean_size": 31.8}}}]}